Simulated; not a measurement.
{"formula": "C2H10As2N2O4", "space_group": "C2/c", "property": "point defect", "of": {"defect": "O vacancy", "site": ["O", "8f", 0.2008, 0.0973, 0.1981]}, "method": {"name": "r²SCAN+rVV10 supercell at one k-point, searched from several starting structures in PBEsol, corrected for its size, and set against HSE06's band edges", "program": "VASP 6.6.1, with our DFT code for the band edges and the permittivity, and pydefect 0.10.1 for the correction", "known_error": "Seven anion vacancies' levels were 0.6 eV from measured ones on average; formation energies were 0.5 eV off for Schottky and Frenkel pairs, nearly all in halides, and a like calculation of neutral oxygen vacancies was 0.8 eV off."}, "notes": ["Charges from +2 to −2 were calculated, in a supercell of 120 atoms whose images lie 11.3 Å apart. There, at one mean-value k-point, away from Γ, VASP relaxed 17 defect structures with PBEsol, and then, with r²SCAN+rVV10, the best at each charge that the defect held. A relaxation stops, often at its first step in the second functional, once it is predicted to gain under 4 meV more in the first or 8 meV in the second, and that gain is counted. One that runs out of steps may have up to 50 meV left. The size correction (after Kumagai and Oba) uses a static permittivity of 4.5 to 7.3 by axis. Of two sites it is on the one that is lowest at a charge of 0, by 0.84 eV in PBEsol. Its other charges were started only there, and on another site its levels may differ.", "Only the nearest neighbours are listed, so longer bonds may be left out.", "The remaining notes are on the crystal's structure and ground state.", "The gap in r²SCAN+rVV10 is typically 20 to 30% too narrow, by our tests."], "caution": "Some of these results are doubtful; see the notes after them.", "structure": {"cell": {"a": 17.807, "b": 4.656, "c": 12.819, "beta": 133.5}, "sites": [["C", "8f", 0.0412, 0.0017, 0.2473], ["H", "8f", 0.034, 0.1871, 0.6904], ["H", "8f", 0.0343, 0.193, 0.1918], ["H", "8f", 0.1514, 0.1834, 0.451], ["H", "8f", 0.1517, 0.1881, 0.9489], ["H", "8f", 0.2048, 0.0024, 0.401], ["As", "8f", 0.1661, 0.4746, 0.1547], ["O", "8f", 0.1612, 0.4979, 0.5163], ["O", "8f", 0.2008, 0.0973, 0.1981], ["N", "8f", 0.1438, -0.0003, 0.3956]], "relaxed_in": "r²SCAN+rVV10", "starting_structure": "a measured one from the Crystallography Open Database"}, "values": {"stable_charges": null, "transition_levels": null, "formation_energy_with_fermi_level_at_valence_band_top_eV": null, "formation_energy_with_fermi_level_in_mid_gap_eV": null}, "ground_state": {"method": "r²SCAN+rVV10", "program": "our DFT code", "energy_above_hull_meV_per_atom": 93, "magnetic_order": "none"}, "notes_on_the_results": {"notes": ["The band edges are HSE06's, by our DFT code, 4.8 eV apart. Aligned by the mean electrostatic potential, HSE06's valence-band top lies 0.45 eV below r²SCAN+rVV10's, and its conduction-band bottom 0.44 eV above r²SCAN+rVV10's, whose gap is 3.87 eV with the supercell's settings. Unless it is said below, a deep level stays put while those edges move, so its depth changes by that edge's shift.", "The defect's levels aren't settled, since at a charge of −2 a run didn't finish or didn't settle.", "The study goes on without counting those runs of the defect, so none of the numbers below is settled. As the Fermi level rises through the gap, the defect's charge goes from +2 to +1, then 0, then −2. (+2/+1) lies 0.51 eV above the valence-band top and 4.26 eV below the conduction-band bottom. (+1/0) lies 0.99 eV above the valence-band top and 3.78 eV below the conduction-band bottom. (0/−2) lies 3.52 eV above the valence-band top and 1.25 eV below the conduction-band bottom. It takes more than one electron at once (negative U), and there the charge −1 lies 0.37 eV higher.", "At a charge of 0, its 2 nearest As (at first 1.82 Å away) move by up to 0.4 Å inwards. At a charge of +1, with one unpaired electron and 83% of the atoms' spin on two As and two O, its 2 nearest As (at first 1.82 Å away) move by up to 0.1 Å outwards and 0.3 Å inwards. At a charge of +2, its 2 nearest As (at first 1.82 Å away) move about 0.65 Å outwards, and one As and one O have formed a bond of 2.01 Å. At a charge of −2, one O atom nearby moves 1.0 Å away from the site, and then has 2 As at 1.79 to 1.91 Å, while one other O atom moves 0.8 Å away from the site, and 4 atoms have between them formed 2 As–O bonds of 1.91 to 2.03 Å.", "Formation energy, not settled: 0.85 eV with the Fermi level in mid-gap (−0.65 eV at the valence-band top and −1.65 eV at the conduction-band bottom), with a chemical potential, counted from the element at 0 K, of −2.55 eV for O, in equilibrium with elemental C, solid (NH₄)₂CO₃·H₂O from OQMD, solid H₂O from the Materials Project and solid NH₃·H₂O. By these energies the crystal can't form from H₂, N₂ and O₂ at 1000 K and 1 bar (−0.71 eV for H, −1.03 eV for N and −1.10 eV for O), so, of the growths that its competing phases allow, the one that needs the least of those gases is taken, whether or not it is the best. Under the conditions that favour it least, it costs 0.16 eV more. Where the energy is below zero, the defect would form until it had moved the Fermi level. These energies put the crystal 93 meV per atom above its competing phases of other formulas, so it is taken as level with them, which narrows the chemical potentials' range or fixes them.", "At a charge of −2 the defect can capture a hole from the valence-band top, which frees 3.16 eV. Its luminescence isn't settled, since its levels aren't, so these numbers are only for information. The atoms then move, by 6.4 amu^½ Å in mass-weighted distance, and give 1.47 eV to phonons, so the emission peaks at 1.69 eV. Of that relaxation, 0.22 eV is the correction for the cell's size, mostly for the ions' polarisation beyond it. The motion and its forces are only those within the cell. By the forces that set off that motion, the phonons' mean energy is 52 meV, and so the Huang–Rhys factor is 28. That makes the band 0.65 eV wide at half its height in the cold, and 0.74 eV at 300 K. The two states' parabolas cross 0.49 eV up, which is the classical barrier to capture without light. Any error in HSE06's gap passes into these energies. This capture is at the level (−1/−2), 3.16 eV above the valence-band top and 1.61 eV below the conduction-band bottom. That isn't among the levels above, since the state at a charge of −1 misses being stable by 0.37 eV where it comes nearest. In that state, with one unpaired electron and 56% of the atoms' spin on one As, its 2 nearest As (at first 1.82 Å away) move by 0.2 to 0.4 Å inwards, and one As and one O have formed a bond of 2.12 Å.", "At a charge of −2 at least one starting structure didn't settle, or rearranged the whole cell, and is left out."]}, "run_times": {"this_property": ["Our DFT code, r²SCAN single point (40 atoms, 24 k-points): 20 s on 4 vCPUs (AMD EPYC).", "Our DFT code, r²SCAN single point (40 atoms, 120 k-points): 12 s on 16 vCPUs (AMD EPYC).", "Our DFT code, r²SCAN single point with band energies, 3 runs (40 atoms, 24 k-points): from 8 s (bands at 22 k-points) to 10 s (bands at 64 k-points) on 16 vCPUs (AMD EPYC), summing to 27 s.", "Our DFT code, HSE06 single point with band energies (40 atoms, 24 k-points, bands at 3 k-points): 2.0 min on 16 vCPUs (AMD EPYC).", "Our DFT code, r²SCAN single point with band energies (40 atoms, 60 k-points, bands at 4 k-points): 7 s on 16 vCPUs (AMD EPYC).", "Our DFT code, r²SCAN DFPT Γ-point phonons, permittivity and Born charges with their ground state (40 atoms, 24 k-points, further k-points of its own for the field's response): 40 s on 16 vCPUs (AMD EPYC).", "pydefect, finite-size charge corrections, 21 runs: 2 to 5 s each on 4 vCPUs (AMD EPYC), summing to 54 s.", "Its runs, timed or not, include those on the perfect crystal, and any on an element, but not those behind its hull of competing phases."]}}